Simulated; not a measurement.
{"formula": "WMo3Te2S6", "space_group": "P-6m2", "property": "orbital make-up of the electronic states", "method": {"name": "r²SCAN+rVV10, with Löwdin's projections of the states", "program": "our DFT code", "known_error": "In our tests on 61 crystals, our DFT code and VASP agreed within 0.05 eV on a centre and 1 point on a share nine times in ten, but another choice of orbitals often changes a share by 10 to 60% of itself, and typically moves a centre by 0.1 eV, or by 0.3 for an early metal's d and 0.7 for a metal's p."}, "notes": ["Our DFT code projects the states on free atoms' orbitals, made orthogonal by Löwdin's method, and our own script averages over energy, so counts and shares are approximate.", "A shell's centre is the mean energy of the middle 80% of its filled states, over all its element's atoms, and its marks are the means around their 10% and 90% points. Its count includes its share of the bonds, so a formally empty shell has one too.", "Energies are from the Fermi level, and states are counted down to −17 eV. A shell may have gaps between its marks, so its centre is a mean and needn't be a level. Weight in a distant band can pull a mark far out, and the centre too.", "Densities of states are of both spins, and are converged to about 5%, except beside narrow peaks and in dips. Those at the Fermi level are averaged over about 0.1 eV, so beside a steep edge they take in its tail.", "The rest of the states lies in shells that aren't named, such as most elements' outer s, or in no orbital, as between the atoms. Most metals' empty p shells aren't projected on, so their neighbours' counts and shares take in part of that weight.", "These states are calculated without spin–orbit coupling, which would split Te 5p and W 5d."], "caution": "The crystal's structure or ground state is in some doubt; see the notes after the results.", "values": {"filled_shells": {"W 5d": {"electrons_per_atom": 4.9, "centre_eV": null, "lower_mark_eV": null, "upper_mark_eV": -1.8}, "Mo 4d": {"electrons_per_atom": 5.2, "centre_eV": -3.8, "lower_mark_eV": null, "upper_mark_eV": -1.3}, "Te 5s": {"electrons_per_atom": 1.8, "centre_eV": -11.72, "lower_mark_eV": -13.6, "upper_mark_eV": -5.9}, "Te 5p": {"electrons_per_atom": 4.0, "centre_eV": -3.74, "lower_mark_eV": -6.9, "upper_mark_eV": -1.0}, "S 3p": {"electrons_per_atom": 4.3, "centre_eV": -4.71, "lower_mark_eV": -6.9, "upper_mark_eV": -2.6}}, "states_at_the_fermi_level_per_eV_per_atom": 0.064, "mean_states_per_eV_per_atom_in_ranges_from_the_fermi_level": {"−1.5 to 0 eV": 0.19, "−0.3 to 0 eV": 0.08, "0 to 0.3 eV": 0.071, "0 to 1.5 eV": 0.68}, "shares_at_the_fermi_level_percent": {"Te 5p": 46, "Mo 4d": 44, "S 3p": 5, "the rest": 5}, "states_at_the_fermi_level_per_eV_per_atom_of_its_element": {"W 5d": 0.0, "Mo 4d": 0.11, "Te 5s": 0.0, "Te 5p": 0.18, "S 3p": 0.007}}, "structure": {"cell": {"a": 3.254, "c": 25.834}, "sites": [["W", "1a", 0, 0, 0], ["Mo", "1b", 0, 0, 0.5], ["Mo", "2h", "1/3", "2/3", 0.2387], ["Te", "2h", "1/3", "2/3", 0.4259], ["S", "2g", 0, 0, 0.1795], ["S", "2g", 0, 0, 0.2979], ["S", "2h", "1/3", "2/3", 0.0594]], "relaxed_in": "r²SCAN+rVV10", "starting_structure": "a calculated one from the Alexandria database"}, "ground_state": {"method": "r²SCAN+rVV10", "program": "our DFT code", "energy_above_hull_meV_per_atom": 63, "magnetic_order": "none"}, "repeats": [{"of": "the analysis of the shells", "report": ["Where the record gives no value, any figure that this repeat has for it isn't a value either.", "Our own script projected VASP's r²SCAN+rVV10 states of our DFT code's structure on free atoms' orbitals, made orthogonal by Löwdin's method, so counts and shares are approximate.", "Filled states per atom, of the shells that this analysis covers, with their centre, and in brackets their mean energies around the 10% and the 90% mark: W 5d, 4.9 electrons at −4.47 eV (−10.06 to −1.83); Mo 4d, 5.3 electrons at −3.81 eV (−8.71 to −1.30); Te 5s, 1.8 electrons at −11.72 eV (−13.61 to −5.94); Te 5p, 4.0 electrons at −3.74 eV (−6.86 to −0.98); S 3p, 4.3 electrons at −4.71 eV (−6.94 to −2.61).", "Energies are from the Fermi level, and states are counted down to −17 eV. A shell may have gaps between its marks, and a little weight in a distant band can pull either one far out."]}, {"of": "the analysis of the Fermi level", "report": ["Where the record gives no value, any figure that this repeat has for it isn't a value either.", "Our own script projected VASP's r²SCAN+rVV10 states of our DFT code's structure on free atoms' orbitals, made orthogonal by Löwdin's method, so counts and shares are approximate.", "States at the Fermi level, per eV and per atom of each element: W 5d 0.000, Mo 4d 0.113, Te 5s 0.000, Te 5p 0.177 and S 3p 0.007. So the states there are 44% Mo 4d, 46% Te 5p, 5% S 3p and 5% in other orbitals.", "All the states, of both spins, per eV and atom: 0.064 at the Fermi level. Below it they average 0.080 over 0.3 eV and 0.188 over 1.5 eV, and above it 0.070 and 0.680.", "Within 1.5 eV of the Fermi level, and averaged over about 0.1 eV, that density is highest (1.31) at +1.15 eV. It is lowest (0.064) at the Fermi level."]}], "notes_on_the_results": {"notes": ["Part of W 5d lies far down, among the s bands, which pull its lower mark down to −10.0 eV, and can pull its centre too, which comes out at −4.47 eV, so neither is given as a value.", "Part of Mo 4d lies far down, among the s bands, which pull its lower mark down to −8.7 eV, so that isn't given as a value.", "Within 1.5 eV of the Fermi level the density of states, per eV and atom and averaged over about 0.1 eV, is highest (1.32) at +1.15 eV. Within 1.5 eV of the Fermi level it is lowest (0.064) at the Fermi level.", "The remaining notes are on the crystal's structure and ground state.", "The ground state's bands, in r²SCAN+rVV10, touch or overlap only slightly, and that functional can close a real gap."]}, "run_times": {"this_property": ["Our DFT code, r²SCAN+rVV10 single point with density of states (12 atoms, 507 k-points, 1,587-point k-mesh for the density of states): 37 s on 16 vCPUs (AMD EPYC)."]}}